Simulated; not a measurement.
{"material": "amorphous Si₀.₉Ca₀.₁O₁.₉ on Si", "family": "amorphous insulators on silicon, germanium and other cubic channels", "design": {"channel": "Si", "host": "Si", "guest": "Ca", "share": 0.1, "nitrogen": 0}, "what": "one periodic stack of amorphous Si₀.₉Ca₀.₁O₁.₉ and Si(001), with two interfaces", "formula": "Ca4O98Si127", "method": "A stack is periodic, with two abrupt interfaces on Si(001), and has no native oxide, interlayer, hydrogen or fixed charge. The insulator has just enough extra anions to take the electrons of the faces' cut bonds. The insulator was melted and quenched between the faces by the learned potential PET-MAD, with every mass set to 25 u, under restraints that keep the channel whole, its back bonds free of anions, the anions apart and the film unpolarised. Then r²SCAN relaxed it for up to about eight steps at one k-point, with the channel's inner planes held, and lined up the two sides by the potentials at their atoms. The insulator's edges are medians over 6 cells of the glass alone, which PET-MAD quenched and r²SCAN relaxed. They are from PBE0 with 1/ε∞ of exact exchange, in one snapshot of PET-MAD's zero-point and 300 K vibrations. The channel's edges are HSE06's at r²SCAN's lattice, with the valence edge raised as spin–orbit coupling raises r²SCAN's. The code is our DFT code, but for the channel's lattice and spin–orbit shift and the glass's ε∞, which are VASP's.", "check_against_measurements": {"summary": "This method failed its check, against internal photoemission from one group on 12 channels and photoemission from seven groups on silicon. Between channels, a change in the insulator's conduction edge over the channel's valence edge was 0.68 eV off (root mean square), where 0.5 was allowed and predicting no change gives 0.70. A change of insulator was 0.69 eV off for electrons, against 0.64, and 0.87 for holes, against 0.92. Without silica, both were about twice as far off as predicting no change. Against internal photoemission, the conduction edges of insulators other than silica lay 0.5 eV too low on silicon, on average, and 0.5 eV too high on germanium. Barriers for holes were 0.7 eV too high on average, and Al₂O₃'s and HfO₂'s on silicon 0.9 to 2.3 eV too high. Nine of the alloy channels weren't compared, SiGe among them. The channel's gap, which the barrier for electrons subtracts, is unchecked, as are the density, the permittivity and the bonds.", "properties": {}}, "caveats": ["The potential feels no long-range field, and it sets where the ions near the interface end up, and so the interface's dipole. Melting eight pairs again in r²SCAN moved their mean barriers by up to 0.7 eV, and the standard errors leave that out.", "A stack has a gap if r²SCAN gives it over 0.3 eV at its one k-point. The others are averaged in, and the mean is unsound if they are the majority.", "By our own rule, a cell is partly crystallised if its cations' strongest Bragg peak is over half a perfect crystal's. Glassy ones have 0.15 to 0.4 of it, and some lie between.", "The hybrid's gaps of these glasses can miss those of real films by about 2 eV either way. Silica's is 9.9 eV against a measured 8.9 (Afanas'ev and Stesmans, 2000)."], "against_photoemission": "This very pair wasn't compared. In the check's SiO₂ on Si, the insulator's conduction edge over the channel's valence edge is 0.11 eV below the median of 3 series of measurements (whose values span 0.2 eV), and the barrier for holes is 1.13 eV above the median of 5 series of measurements (whose values span 0.5 eV). This design may miss by another amount.", "this_stack": {"electron_barrier_ev": 2.453, "hole_barrier_ev": 5.092, "r2scan_gap_at_one_k_point_ev": 1.305}, "mean_of_all_stacks": {"electron_barrier_ev": 2.688, "hole_barrier_ev": 4.856, "percent_with_a_gap": 70.0}, "partly_crystallised": false, "strongest_bragg_peak_of_the_cations": 0.218, "mean_atom_of_the_channel_faces": {"bonds_to_insulator_anions": 2.0, "bonds_to_insulator_cations": 0.0, "bonds_along_the_face": 0.0, "share_with_under_four_bonds": 0.0}, "largest_force_left_ev_angstrom": 0.092, "quench_ps": 13.8, "structure_from_learned_potential": {"lattice_angstrom": [[10.88, 0.0, 0.0], [0.0, 10.88, 0.0], [0.0, 0.0, 32.496]], "sites_fractional": [["Si", 0.9822, 0.9389, 0.4222], ["Si", 0.2728, 0.2875, 0.4172], ["Si", 0.9809, 0.4851, 0.4152], ["Si", 0.2814, 0.7746, 0.4105], ["Si", 0.4831, 0.9884, 0.4139], ["Si", 0.7851, 0.2666, 0.4244], ["Si", 0.4956, 0.4757, 0.416], ["Si", 0.7404, 0.7742, 0.4163], ["Si", 0.1267, 0.382, 0.3747], ["Si", 0.3685, 0.1315, 0.3772], ["Si", 0.1234, 0.8658, 0.3728], ["Si", 0.3876, 0.6217, 0.3757], ["Si", 0.634, 0.3596, 0.3781], ["Si", 0.89, 0.1165, 0.3847], ["Si", 0.6197, 0.8837, 0.3711], ["Si", 0.8612, 0.626, 0.3784], ["Si", 0.002, 0.2458, 0.3369], ["Si", 0.2463, 0.0033, 0.3348], ["Si", 0.9926, 0.7421, 0.3342], ["Si", 0.2532, 0.5048, 0.3342], ["Si", 0.5003, 0.2471, 0.3351], ["Si", 0.7583, 0.008, 0.3361], ["Si", 0.5021, 0.7497, 0.3326], ["Si", 0.7463, 0.4963, 0.3354], ["Si", 0.125, 0.125, 0.2929], ["Si", 0.375, 0.375, 0.2929], ["Si", 0.125, 0.625, 0.2929], ["Si", 0.375, 0.875, 0.2929], ["Si", 0.625, 0.125, 0.2929], ["Si", 0.875, 0.375, 0.2929], ["Si", 0.625, 0.625, 0.2929], ["Si", 0.875, 0.875, 0.2929], ["Si", 0.0, 0.0, 0.2511], ["Si", 0.25, 0.25, 0.2511], ["Si", 0.0, 0.5, 0.2511], ["Si", 0.25, 0.75, 0.2511], ["Si", 0.5, 0.0, 0.2511], ["Si", 0.75, 0.25, 0.2511], ["Si", 0.5, 0.5, 0.2511], ["Si", 0.75, 0.75, 0.2511], ["Si", 0.125, 0.375, 0.2092], ["Si", 0.375, 0.125, 0.2092], ["Si", 0.125, 0.875, 0.2092], ["Si", 0.375, 0.625, 0.2092], ["Si", 0.625, 0.375, 0.2092], ["Si", 0.875, 0.125, 0.2092], ["Si", 0.625, 0.875, 0.2092], ["Si", 0.875, 0.625, 0.2092], ["Si", 0.0, 0.25, 0.1674], ["Si", 0.25, 0.0, 0.1674], ["Si", 0.0, 0.75, 0.1674], ["Si", 0.25, 0.5, 0.1674], ["Si", 0.5, 0.25, 0.1674], ["Si", 0.75, 0.0, 0.1674], ["Si", 0.5, 0.75, 0.1674], ["Si", 0.75, 0.5, 0.1674], ["Si", 0.125, 0.125, 0.1255], ["Si", 0.375, 0.375, 0.1255], ["Si", 0.125, 0.625, 0.1255], ["Si", 0.375, 0.875, 0.1255], ["Si", 0.625, 0.125, 0.1255], ["Si", 0.875, 0.375, 0.1255], ["Si", 0.625, 0.625, 0.1255], ["Si", 0.875, 0.875, 0.1255], ["Si", 0.0049, 0.9974, 0.0878], ["Si", 0.2508, 0.2518, 0.0804], ["Si", 0.0008, 0.5012, 0.0818], ["Si", 0.2527, 0.7481, 0.0831], ["Si", 0.4949, 0.0065, 0.0817], ["Si", 0.7454, 0.2561, 0.0833], ["Si", 0.5026, 0.4977, 0.0826], ["Si", 0.7459, 0.7554, 0.0845], ["Si", 0.1247, 0.3793, 0.037], ["Si", 0.3815, 0.1327, 0.0347], ["Si", 0.1281, 0.8803, 0.0446], ["Si", 0.3813, 0.6266, 0.0408], ["Si", 0.627, 0.3788, 0.0369], ["Si", 0.8851, 0.1291, 0.0502], ["Si", 0.6221, 0.8816, 0.0415], ["Si", 0.8746, 0.6353, 0.0433], ["Si", 0.0231, 0.2141, 0.0027], ["Si", 0.2326, 0.0126, 0.9994], ["Si", 0.9679, 0.797, 0.0058], ["Si", 0.2684, 0.4951, 0.9974], ["Si", 0.479, 0.2902, 0.9892], ["Si", 0.7685, 0.0054, 0.0085], ["Si", 0.5333, 0.7262, 0.9998], ["Si", 0.7451, 0.5255, 0.9992], ["O", 0.2633, 0.9427, 0.9559], ["O", 0.9313, 0.0843, 0.7548], ["Ca", 0.4875, 0.4713, 0.5895], ["O", 0.1747, 0.3274, 0.8362], ["O", 0.3498, 0.8851, 0.7763], ["O", 0.3558, 0.488, 0.6498], ["O", 0.8155, 0.5671, 0.5839], ["O", 0.9082, 0.9728, 0.684], ["Si", 0.4229, 0.3247, 0.7522], ["O", 0.614, 0.1772, 0.5328], ["O", 0.4895, 0.6846, 0.6031], ["Si", 0.336, 0.5722, 0.8586], ["O", 0.6937, 0.2623, 0.7688], ["Si", 0.0133, 0.1783, 0.5626], ["O", 0.4135, 0.0557, 0.5461], ["Ca", 0.5463, 0.4363, 0.685], ["Si", 0.4833, 0.7462, 0.9067], ["O", 0.2175, 0.5167, 0.8816], ["Si", 0.7434, 0.0667, 0.8631], ["O", 0.0804, 0.8002, 0.6975], ["O", 0.0347, 0.9135, 0.8922], ["O", 0.3642, 0.2586, 0.7911], ["O", 0.6141, 0.1382, 0.8732], ["Si", 0.8775, 0.0995, 0.7091], ["O", 0.567, 0.7831, 0.7782], ["O", 0.6367, 0.6244, 0.987], ["Si", 0.8783, 0.4154, 0.9161], ["Si", 0.2256, 0.3085, 0.5079], ["Si", 0.2484, 0.4511, 0.6821], ["O", 0.5278, 0.6299, 0.7059], ["Si", 0.1158, 0.9707, 0.8557], ["O", 0.1332, 0.1203, 0.9892], ["Si", 0.3333, 0.9286, 0.5476], ["Si", 0.1225, 0.9555, 0.6048], ["O", 0.2074, 0.2559, 0.4612], ["O", 0.7771, 0.585, 0.5004], ["O", 0.0283, 0.7705, 0.9615], ["O", 0.8149, 0.5174, 0.8852], ["O", 0.3242, 0.3871, 0.7209], ["Si", 0.4912, 0.9044, 0.7618], ["Si", 0.6384, 0.6205, 0.4869], ["O", 0.9641, 0.61, 0.7299], ["O", 0.0596, 0.0374, 0.5692], ["O", 0.5507, 0.0341, 0.4537], ["O", 0.4383, 0.061, 0.9208], ["O", 0.3692, 0.3921, 0.9819], ["O", 0.0425, 0.0684, 0.828], ["O", 0.434, 0.8246, 0.5386], ["O", 0.7439, 0.7224, 0.7299], ["Si", 0.7948, 0.5087, 0.6297], ["O", 0.7491, 0.4761, 0.7289], ["O", 0.2243, 0.7347, 0.4547], ["O", 0.8641, 0.8993, 0.9925], ["O", 0.6627, 0.8244, 0.5576], ["O", 0.9744, 0.4853, 0.5303], ["O", 0.9546, 0.3265, 0.877], ["O", 0.0204, 0.2387, 0.6076], ["Si", 0.3275, 0.9688, 0.9117], ["O", 0.4848, 0.7743, 0.9555], ["O", 0.7369, 0.4772, 0.8092], ["O", 0.2603, 0.912, 0.5911], ["O", 0.319, 0.683, 0.8257], ["Si", 0.0265, 0.3625, 0.8361], ["Si", 0.8397, 0.5491, 0.8381], ["O", 0.6591, 0.7458, 0.4594], ["O", 0.8078, 0.6956, 0.8336], ["O", 0.8498, 0.8701, 0.4291], ["O", 0.8154, 0.6137, 0.6647], ["Si", 0.0289, 0.9043, 0.6672], ["O", 0.1572, 0.8639, 0.8242], ["O", 0.0667, 0.6763, 0.8948], ["O", 0.4731, 0.269, 0.5921], ["O", 0.5712, 0.5233, 0.4566], ["O", 0.7291, 0.1019, 0.9717], ["Si", 0.4977, 0.1827, 0.9011], ["Si", 0.0835, 0.5484, 0.5036], ["O", 0.0248, 0.8479, 0.6196], ["O", 0.395, 0.2476, 0.8718], ["O", 0.6591, 0.4526, 0.6308], ["Si", 0.0022, 0.3072, 0.6515], ["O", 0.9411, 0.2148, 0.6851], ["O", 0.5042, 0.2274, 0.7231], ["Si", 0.098, 0.6737, 0.7233], ["O", 0.7263, 0.1095, 0.7103], ["O", 0.3831, 0.3843, 0.4296], ["O", 0.0971, 0.6949, 0.516], ["O", 0.0207, 0.4625, 0.9309], ["Si", 0.8181, 0.1755, 0.939], ["O", 0.3841, 0.4557, 0.8324], ["O", 0.9776, 0.2812, 0.7968], ["O", 0.8834, 0.3792, 0.4298], ["O", 0.1904, 0.5857, 0.696], ["O", 0.9049, 0.4132, 0.6407], ["O", 0.8066, 0.1262, 0.823], ["O", 0.5324, 0.4281, 0.7611], ["Si", 0.5441, 0.7431, 0.5618], ["O", 0.3792, 0.8817, 0.4225], ["O", 0.7708, 0.3028, 0.9206], ["O", 0.7304, 0.9231, 0.8509], ["Si", 0.6233, 0.1523, 0.7436], ["Si", 0.8301, 0.5071, 0.5391], ["O", 0.9465, 0.2185, 0.96], ["Si", 0.6824, 0.4116, 0.77], ["O", 0.7474, 0.3813, 0.5382], ["Si", 0.9898, 0.7888, 0.914], ["O", 0.0463, 0.5442, 0.4554], ["O", 0.8339, 0.0759, 0.9023], ["Si", 0.253, 0.7858, 0.7981], ["O", 0.8733, 0.178, 0.5421], ["Ca", 0.6159, 0.9626, 0.5115], ["Si", 0.5952, 0.7371, 0.7306], ["O", 0.4296, 0.6133, 0.8943], ["Si", 0.7499, 0.7861, 0.8692], ["O", 0.3856, 0.848, 0.8898], ["Si", 0.8217, 0.6044, 0.7142], ["O", 0.2351, 0.0298, 0.8781], ["O", 0.1162, 0.2427, 0.5337], ["O", 0.1344, 0.364, 0.6673], ["O", 0.2032, 0.4585, 0.5106], ["O", 0.5158, 0.8622, 0.7123], ["Si", 0.4648, 0.1988, 0.5504], ["O", 0.5584, 0.0376, 0.768], ["O", 0.3675, 0.2783, 0.521], ["O", 0.1754, 0.7109, 0.7632], ["O", 0.0467, 0.9037, 0.4666], ["O", 0.1336, 0.008, 0.6526], ["O", 0.5541, 0.6237, 0.5284], ["Si", 0.9391, 0.1392, 0.8015], ["Ca", 0.3928, 0.7106, 0.662], ["O", 0.8225, 0.4792, 0.9614], ["O", 0.2129, 0.5738, 0.9589], ["Si", 0.1466, 0.8123, 0.4884], ["O", 0.8433, 0.7832, 0.908], ["O", 0.5263, 0.2634, 0.9421], ["O", 0.2297, 0.912, 0.5127], ["O", 0.9781, 0.5039, 0.824], ["Si", 0.3228, 0.32, 0.8357], ["Si", 0.125, 0.557, 0.9184], ["O", 0.6162, 0.7487, 0.8858], ["O", 0.7561, 0.2273, 0.4722], ["Si", 0.7488, 0.2414, 0.522]]}, "structure_after_r2scan": {"lattice_angstrom": [[10.88, 0.0, 0.0], [0.0, 10.88, 0.0], [0.0, 0.0, 32.496]], "sites_fractional": [["Si", 0.9827, 0.9372, 0.4227], ["Si", 0.2744, 0.2882, 0.4177], ["Si", 0.9806, 0.4842, 0.416], ["Si", 0.2842, 0.7742, 0.4117], ["Si", 0.4832, 0.9884, 0.4159], ["Si", 0.7873, 0.2675, 0.4239], ["Si", 0.4963, 0.4749, 0.4164], ["Si", 0.7425, 0.7751, 0.4171], ["Si", 0.1266, 0.3818, 0.3756], ["Si", 0.3696, 0.1313, 0.3784], ["Si", 0.1249, 0.8649, 0.3738], ["Si", 0.3884, 0.6216, 0.3764], ["Si", 0.6353, 0.3602, 0.3785], ["Si", 0.8906, 0.1155, 0.3851], ["Si", 0.6194, 0.8841, 0.3725], ["Si", 0.8619, 0.6257, 0.3793], ["Si", 0.0019, 0.2458, 0.3369], ["Si", 0.2471, 0.0037, 0.3352], ["Si", 0.9935, 0.7426, 0.3345], ["Si", 0.2533, 0.5046, 0.3344], ["Si", 0.5003, 0.2472, 0.3353], ["Si", 0.758, 0.0066, 0.3362], ["Si", 0.5025, 0.7501, 0.333], ["Si", 0.7469, 0.497, 0.3355], ["Si", 0.125, 0.125, 0.2929], ["Si", 0.375, 0.375, 0.2929], ["Si", 0.125, 0.625, 0.2929], ["Si", 0.375, 0.875, 0.2929], ["Si", 0.625, 0.125, 0.2929], ["Si", 0.875, 0.375, 0.2929], ["Si", 0.625, 0.625, 0.2929], ["Si", 0.875, 0.875, 0.2929], ["Si", 0.0, 0.0, 0.2511], ["Si", 0.25, 0.25, 0.2511], ["Si", 0.0, 0.5, 0.2511], ["Si", 0.25, 0.75, 0.2511], ["Si", 0.5, 0.0, 0.2511], ["Si", 0.75, 0.25, 0.2511], ["Si", 0.5, 0.5, 0.2511], ["Si", 0.75, 0.75, 0.2511], ["Si", 0.125, 0.375, 0.2092], ["Si", 0.375, 0.125, 0.2092], ["Si", 0.125, 0.875, 0.2092], ["Si", 0.375, 0.625, 0.2092], ["Si", 0.625, 0.375, 0.2092], ["Si", 0.875, 0.125, 0.2092], ["Si", 0.625, 0.875, 0.2092], ["Si", 0.875, 0.625, 0.2092], ["Si", 0.0, 0.25, 0.1674], ["Si", 0.25, 0.0, 0.1674], ["Si", 0.0, 0.75, 0.1674], ["Si", 0.25, 0.5, 0.1674], ["Si", 0.5, 0.25, 0.1674], ["Si", 0.75, 0.0, 0.1674], ["Si", 0.5, 0.75, 0.1674], ["Si", 0.75, 0.5, 0.1674], ["Si", 0.125, 0.125, 0.1255], ["Si", 0.375, 0.375, 0.1255], ["Si", 0.125, 0.625, 0.1255], ["Si", 0.375, 0.875, 0.1255], ["Si", 0.625, 0.125, 0.1255], ["Si", 0.875, 0.375, 0.1255], ["Si", 0.625, 0.625, 0.1255], ["Si", 0.875, 0.875, 0.1255], ["Si", 0.0046, 0.997, 0.0878], ["Si", 0.2494, 0.2507, 0.0807], ["Si", 0.9993, 0.5014, 0.0824], ["Si", 0.2522, 0.7477, 0.0836], ["Si", 0.4953, 0.0049, 0.0819], ["Si", 0.7439, 0.2563, 0.0837], ["Si", 0.5016, 0.4967, 0.0826], ["Si", 0.746, 0.7542, 0.0845], ["Si", 0.1183, 0.3755, 0.0378], ["Si", 0.3791, 0.1295, 0.0352], ["Si", 0.126, 0.8765, 0.0446], ["Si", 0.3761, 0.6231, 0.0411], ["Si", 0.6236, 0.3753, 0.0364], ["Si", 0.8799, 0.1265, 0.0508], ["Si", 0.6184, 0.877, 0.0415], ["Si", 0.8724, 0.6321, 0.043], ["Si", 0.017, 0.2098, 0.0033], ["Si", 0.2286, 0.0112, 0.0006], ["Si", 0.9654, 0.7939, 0.0063], ["Si", 0.2616, 0.4899, 0.9987], ["Si", 0.4717, 0.286, 0.9904], ["Si", 0.765, 0.0006, 0.0095], ["Si", 0.528, 0.7205, 0.0006], ["Si", 0.7407, 0.5225, 0.9998], ["O", 0.2548, 0.942, 0.9565], ["O", 0.9193, 0.0749, 0.7541], ["Ca", 0.4832, 0.4672, 0.5851], ["O", 0.1622, 0.3218, 0.8346], ["O", 0.3396, 0.8767, 0.7765], ["O", 0.3441, 0.4806, 0.6488], ["O", 0.8174, 0.5612, 0.5841], ["O", 0.8992, 0.9598, 0.6838], ["Si", 0.413, 0.3157, 0.7509], ["O", 0.6152, 0.1745, 0.5341], ["O", 0.4854, 0.6756, 0.6032], ["Si", 0.3236, 0.5657, 0.8588], ["O", 0.683, 0.253, 0.7671], ["Si", 0.0123, 0.1758, 0.5614], ["O", 0.4108, 0.0556, 0.5485], ["Ca", 0.5343, 0.4237, 0.682], ["Si", 0.4699, 0.7379, 0.9078], ["O", 0.2075, 0.5073, 0.8824], ["Si", 0.7308, 0.0606, 0.8631], ["O", 0.0753, 0.7922, 0.696], ["O", 0.0228, 0.9007, 0.8909], ["O", 0.3542, 0.2529, 0.7905], ["O", 0.6043, 0.1367, 0.8731], ["Si", 0.8668, 0.0874, 0.708], ["O", 0.5542, 0.7712, 0.7778], ["O", 0.6329, 0.6217, 0.987], ["Si", 0.8683, 0.4086, 0.9163], ["Si", 0.2284, 0.308, 0.5086], ["Si", 0.2371, 0.4415, 0.681], ["O", 0.5178, 0.6178, 0.7051], ["Si", 0.1025, 0.9625, 0.8551], ["O", 0.1306, 0.1202, 0.9907], ["Si", 0.3327, 0.928, 0.5487], ["Si", 0.1191, 0.9523, 0.6047], ["O", 0.2112, 0.2543, 0.4625], ["O", 0.7773, 0.5827, 0.5012], ["O", 0.0198, 0.764, 0.9611], ["O", 0.8035, 0.5085, 0.8849], ["O", 0.3148, 0.3775, 0.7195], ["Si", 0.4803, 0.8936, 0.7613], ["Si", 0.6392, 0.6195, 0.487], ["O", 0.9536, 0.6058, 0.7294], ["O", 0.0572, 0.0352, 0.5695], ["O", 0.547, 0.0319, 0.4571], ["O", 0.428, 0.0545, 0.9184], ["O", 0.3623, 0.3879, 0.9826], ["O", 0.0268, 0.0618, 0.8288], ["O", 0.4313, 0.8219, 0.541], ["O", 0.7317, 0.7125, 0.73], ["Si", 0.7875, 0.5035, 0.6291], ["O", 0.7415, 0.4677, 0.7282], ["O", 0.2278, 0.7327, 0.4562], ["O", 0.8638, 0.8983, 0.9933], ["O", 0.6589, 0.8257, 0.5616], ["O", 0.9768, 0.4834, 0.5308], ["O", 0.9427, 0.3194, 0.8763], ["O", 0.0089, 0.2363, 0.6066], ["Si", 0.3154, 0.963, 0.9116], ["O", 0.4735, 0.7658, 0.9565], ["O", 0.7236, 0.4663, 0.8088], ["O", 0.2587, 0.9121, 0.5926], ["O", 0.3039, 0.6783, 0.8268], ["Si", 0.0133, 0.3552, 0.8351], ["Si", 0.8253, 0.5404, 0.8377], ["O", 0.6613, 0.747, 0.461], ["O", 0.7913, 0.6869, 0.8339], ["O", 0.8489, 0.8717, 0.4323], ["O", 0.8054, 0.6093, 0.6641], ["Si", 0.0215, 0.8963, 0.666], ["O", 0.1432, 0.8596, 0.822], ["O", 0.0524, 0.6631, 0.8952], ["O", 0.4766, 0.2651, 0.5941], ["O", 0.5701, 0.5218, 0.4579], ["O", 0.7233, 0.0938, 0.972], ["Si", 0.4862, 0.1791, 0.9008], ["Si", 0.0854, 0.5477, 0.5038], ["O", 0.0227, 0.8417, 0.6184], ["O", 0.383, 0.2451, 0.8715], ["O", 0.6506, 0.4509, 0.629], ["Si", 0.9904, 0.2982, 0.6511], ["O", 0.9306, 0.2019, 0.6839], ["O", 0.4929, 0.2165, 0.7221], ["Si", 0.0887, 0.6662, 0.7224], ["O", 0.7155, 0.097, 0.7095], ["O", 0.384, 0.385, 0.4316], ["O", 0.0993, 0.6933, 0.5173], ["O", 0.0126, 0.449, 0.931], ["Si", 0.8115, 0.1675, 0.9392], ["O", 0.3707, 0.4515, 0.8312], ["O", 0.963, 0.2724, 0.7963], ["O", 0.8856, 0.3788, 0.4335], ["O", 0.1791, 0.5748, 0.6959], ["O", 0.8922, 0.4056, 0.6435], ["O", 0.7918, 0.1151, 0.8216], ["O", 0.5229, 0.4185, 0.7593], ["Si", 0.5423, 0.7412, 0.5632], ["O", 0.3801, 0.8811, 0.4255], ["O", 0.7631, 0.2959, 0.9221], ["O", 0.7143, 0.916, 0.8525], ["Si", 0.6124, 0.142, 0.7424], ["Si", 0.8321, 0.5032, 0.5388], ["O", 0.9409, 0.2077, 0.9601], ["Si", 0.6725, 0.4025, 0.7685], ["O", 0.7502, 0.377, 0.5386], ["Si", 0.9778, 0.7779, 0.9139], ["O", 0.0469, 0.5453, 0.4561], ["O", 0.8245, 0.0711, 0.9014], ["Si", 0.2406, 0.7787, 0.7977], ["O", 0.8746, 0.1734, 0.5399], ["Ca", 0.6268, 0.9572, 0.5112], ["Si", 0.5831, 0.7256, 0.7301], ["O", 0.4175, 0.605, 0.8946], ["Si", 0.7357, 0.778, 0.8698], ["O", 0.371, 0.8389, 0.8912], ["Si", 0.8116, 0.597, 0.7134], ["O", 0.2215, 0.0209, 0.8777], ["O", 0.1208, 0.2413, 0.5355], ["O", 0.1227, 0.3535, 0.6674], ["O", 0.2049, 0.4579, 0.5118], ["O", 0.5047, 0.8509, 0.7121], ["Si", 0.4669, 0.1961, 0.5519], ["O", 0.5472, 0.0275, 0.7671], ["O", 0.3699, 0.2814, 0.5239], ["O", 0.1665, 0.7025, 0.7624], ["O", 0.048, 0.9019, 0.4676], ["O", 0.1226, 0.0044, 0.6528], ["O", 0.5566, 0.6242, 0.5292], ["Si", 0.9252, 0.1301, 0.8008], ["Ca", 0.3832, 0.6978, 0.6604], ["O", 0.816, 0.4766, 0.9612], ["O", 0.2018, 0.5658, 0.9599], ["Si", 0.1479, 0.8104, 0.4889], ["O", 0.8308, 0.7741, 0.9081], ["O", 0.5147, 0.2561, 0.9426], ["O", 0.2285, 0.91, 0.5144], ["O", 0.9639, 0.4964, 0.823], ["Si", 0.3108, 0.3151, 0.8348], ["Si", 0.1148, 0.5464, 0.9192], ["O", 0.6028, 0.7402, 0.8869], ["O", 0.7509, 0.2252, 0.4714], ["Si", 0.7487, 0.2385, 0.5209]]}, "definitions": "The barrier for holes is the channel's valence edge less the insulator's, and that for electrons is the insulator's conduction edge less the channel's. By our own rule, the glass's valence edge passes over one filled level for every 20 anions, which in oxides usually puts it 0.2 to 0.7 eV under the highest, and with nitrogen can put it further. Its conduction edge passes over up to as many empty levels that are spread over fewer than ten atoms.", "run_times": ["r²SCAN and HSE06 on the channel's crystal in our DFT code (8 atoms): 26 s on 16 vCPUs (Intel Xeon).", "melt, quench and vibrations of the glass with PET-MAD, 6 runs (116 atoms): 1,632 to 4,626 s each on 4 vCPUs (AMD EPYC, Intel Xeon).", "r²SCAN relaxation of the glass in our DFT code, 6 runs (116 atoms): 121 to 606 s each on 16 vCPUs (AMD EPYC, Intel Xeon).", "levels of the glass in our DFT code, once with HSE06 and twice with dielectric-dependent PBE0, 6 runs (116 atoms): 192 to 542 s each on 16 vCPUs (AMD EPYC, Intel Xeon).", "melt and quench of the insulator on the channel with PET-MAD, 10 runs (229 atoms): 772 to 1,442 s each on 16 vCPUs (AMD EPYC, Intel Xeon).", "r²SCAN relaxation of the stack in our DFT code, 10 runs (229 atoms): 102 to 323 s each on 16 vCPUs (AMD EPYC, Intel Xeon)."]}